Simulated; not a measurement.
{"formula": "IrP3O9", "space_group": "P-1", "property": "point defect", "of": {"defect": "C on O's site", "site": ["O", "2i", 0.3297, 0.8779, 0.0689]}, "method": {"name": "r²SCAN supercell at one k-point, searched from several starting structures in PBEsol, corrected for its size, and set against HSE06's band edges", "program": "VASP 6.6.1, with our DFT code for the band edges and the permittivity, and pydefect 0.10.1 for the correction", "known_error": "Twenty-four acceptors' levels were 0.26 eV from measured ones on average, and mostly too deep; formation energies were 0.5 eV off for Schottky and Frenkel pairs, nearly all in halides, and a like calculation of neutral oxygen vacancies was 0.8 eV off."}, "notes": ["The band edges are HSE06's, by our DFT code, 4.2 eV apart. Aligned by the mean electrostatic potential, HSE06's valence-band top lies 0.95 eV below r²SCAN's, and its conduction-band bottom 0.57 eV above r²SCAN's, whose gap is 2.71 eV with the supercell's settings. These values leave out spin–orbit coupling, which narrows the ground state's gap by 0.15 eV. Unless it is said below, a deep level stays put while those edges move, so its depth changes by that edge's shift.", "Each charge's spin was chosen at a k-point that splits degenerate levels, and in PBEsol unless another came close there, so a higher one may be the true one. Only the nearest neighbours are listed, so longer bonds may be left out.", "The remaining notes are on the crystal's structure and ground state.", "In our tests on compounds of Rh, Ir, Pd, Pt or Au with oxygen or a halogen, the gap in r²SCAN was typically 30 to 50% narrower than HSE06's, which may itself be too wide.", "With spin–orbit coupling a gap in r²SCAN is usually too narrow, so it needn't be nearer the real one than the gap without."], "caution": "Some of these results are doubtful; see the notes after them.", "structure": {"cell": {"a": 5.012, "b": 7.053, "c": 10.382, "alpha": 98.48, "beta": 92.13, "gamma": 92.15}, "sites": [["Ir", "1a", 0, 0, 0], ["Ir", "1g", 0, 0.5, 0.5], ["P", "2i", 0.2363, 0.3076, 0.2303], ["P", "2i", 0.4767, 0.0478, 0.8202], ["P", "2i", 0.4997, 0.3349, 0.6411], ["O", "2i", 0.0858, 0.2925, 0.3505], ["O", "2i", 0.0904, 0.2688, 0.1003], ["O", "2i", 0.1873, 0.0789, 0.8429], ["O", "2i", 0.2042, 0.3538, 0.6254], ["O", "2i", 0.3297, 0.8779, 0.0689], ["O", "2i", 0.3385, 0.6613, 0.4769], ["O", "2i", 0.3807, 0.5133, 0.2387], ["O", "2i", 0.452, 0.8608, 0.3062], ["O", "2i", 0.485, 0.1721, 0.2305]], "relaxed_in": "r²SCAN", "starting_structure": "a calculated one from the Materials Project"}, "values": {"stable_charges": null, "transition_levels": null, "formation_energy_with_fermi_level_at_valence_band_top_eV": null, "formation_energy_with_fermi_level_in_mid_gap_eV": null}, "ground_state": {"method": "r²SCAN", "program": "our DFT code", "energy_above_hull_meV_per_atom": 0, "magnetic_order": "none"}, "notes_on_the_results": {"notes": ["Charges from +2 to −2 were calculated, in a supercell of 104 atoms whose images lie 11.7 Å apart. There, at one mean-value k-point, away from Γ, VASP relaxed 20 defect structures with PBEsol, and then, with r²SCAN, the best at each charge that the defect held. A relaxation stops, often at its first step in the second functional, once it is predicted to gain under 4 meV more in the first or 8 meV in the second, and that gain is counted. One that runs out of steps may have up to 50 meV left. The size correction (after Kumagai and Oba) uses a static permittivity of 4.5 to 4.6 by axis. Of two sites it is on the one that is lowest at a charge of −2, by 1.73 eV in PBEsol. Its other charges were started only there, and on another site its levels may differ. Of the nine sites that O has, only three were calculated.", "The defect's levels aren't settled, since at a charge of +2 a run didn't finish or didn't settle.", "The study goes on without counting those runs of the defect, so none of the numbers below is settled. As the Fermi level rises through the gap, the defect's charge goes from +1 to 0, then −1, then −2. (+1/0) lies 0.79 eV above the valence-band top and 3.44 eV below the conduction-band bottom. (0/−1) lies 1.94 eV above the valence-band top and 2.29 eV below the conduction-band bottom. (−1/−2) lies 2.80 eV above the valence-band top and 1.44 eV below the conduction-band bottom.", "At a charge of −2, it has 2 P at 1.64 to 1.71 Å and 1 Ir at 2.05 Å, where O had 1 P at 1.50 Å and 1 Ir at 2.05 Å, and lies 0.4 Å off the site, and one P atom has moved 1.0 Å towards the defect's site. At a charge of −1, with one unpaired electron and 82% of the atoms' spin on one Ir and one C, it has 2 P at 1.71 to 1.77 Å and 1 Ir at 1.94 Å, where O had 1 P at 1.50 Å and 1 Ir at 2.05 Å, and lies 0.5 Å off the site, and one P atom has moved 0.9 Å towards the defect's site. At a charge of 0, with two unpaired electrons and 84% of the atoms' spin on one C and one Ir, it has 1 P at 1.68 Å and 1 Ir at 1.86 Å, where O had 1 P at 1.50 Å and 1 Ir at 2.05 Å. At a charge of +1, with one unpaired electron and 80% of the atoms' spin on one C and one Ir, it has 1 P at 1.74 Å and 1 Ir at 1.79 Å, where O had 1 P at 1.50 Å and 1 Ir at 2.05 Å.", "Formation energy, not settled: 3.82 eV with the Fermi level in mid-gap (3.20 eV at the valence-band top and 0.27 eV at the conduction-band bottom), under the conditions of growth that favour the defect most, with chemical potentials, counted from the elements at 0 K, of −0.09 eV for C and −2.00 eV for O, in equilibrium with elemental Ir, solid P₂O₅ from the Materials Project and solid CO₂ from the Materials Project.", "At a charge of 0 the defect can capture an electron from the conduction-band bottom, which frees 2.29 eV. Its luminescence isn't settled, since its levels aren't, so these numbers are only for information. The atoms then move, by 6.9 amu^½ Å in mass-weighted distance, and give 1.82 eV to phonons, so the emission peaks at 0.48 eV. Of that relaxation, 0.39 eV is the correction for the cell's size, mostly for the ions' polarisation beyond it. The motion and its forces are only those within the cell. By the forces that set off that motion, the phonons' mean energy is 61 meV, and so the Huang–Rhys factor is 30. That makes the band 0.78 eV wide at half its height in the cold, and 0.86 eV at 300 K. The two states' parabolas cross 0.03 eV up, which is the classical barrier to capture without light. Any error in HSE06's gap passes into these energies.", "At a charge of +2 at least one starting structure didn't settle, or rearranged the whole cell, and is left out. It didn't settle on every site, so a lower one may have been missed."]}, "run_times": {"this_property": ["Our DFT code, r²SCAN single point (26 atoms, 30 k-points): 19 s on 4 vCPUs (AMD EPYC).", "Our DFT code, HSE06 single point with band energies (26 atoms, 30 k-points, bands at 6 k-points): 3.2 min on 16 vCPUs (AMD EPYC).", "Our DFT code, r²SCAN single point with band energies (26 atoms, 64 k-points, bands at 4 k-points): 11 s on 16 vCPUs (AMD EPYC).", "Our DFT code, r²SCAN DFPT Γ-point phonons, permittivity and Born charges with their ground state (26 atoms, 48 k-points, further k-points of its own for the field's response): 98 s on 16 vCPUs (AMD EPYC).", "pydefect, finite-size charge corrections, 19 runs: 2 to 3 s each on 4 vCPUs, summing to 47 s.", "Its runs, timed or not, include those on the perfect crystal, and any on an element, but not those behind its hull of competing phases."]}}